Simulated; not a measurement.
{"formula": "Sr2BeHfS5", "space_group": "Cmc2_1", "property": "spin–orbit splittings at the band edges", "method": {"name": "r²SCAN with spin–orbit coupling", "program": "dft", "known_error": "In our tests on 11 semiconductors with no atom heavier than tellurium, r²SCAN's split-off energies were typically 5% under the measured ones (in Carrier and Wei, arXiv:cond-mat/0403409), while its gaps are usually too narrow, and its spin splittings have had only one test against measurement (Sakano et al., arXiv:1205.3005)."}, "notes": ["The bands, and so the gap, were made self-consistent with spin–orbit coupling, with no atom moved.", "Coordinates of k are in the reciprocal axes of the conventional cell.", "The remaining notes are on the crystal's structure and ground state.", "The gap in r²SCAN is typically 20 to 30% too narrow, by our tests."], "values": {"r²SCAN_gap_without_the_coupling_eV": 1.37, "r²SCAN_gap_with_the_coupling_eV": 1.35, "valence_top_at": "near k = (0.03, 0.08, 0)", "conduction_bottom_at": "zone-boundary point k = (0, 1, 0)", "valence_split_off_energy_eV": 0.081, "valence_spin_splitting_meV": 17, "valence_spin_splitting_coefficient_α_eV_Å": 0.17, "conduction_spin_splitting_meV": 0, "conduction_spin_splitting_coefficient_α_eV_Å": 0.06}, "structure": {"cell": {"a": 3.817, "b": 16.973, "c": 12.264}, "sites": [["Sr", "4a", 0, 0.1124, 0], ["Sr", "4a", 0, 0.1207, 0.3564], ["Be", "4a", 0, 0.4372, 0.2579], ["Hf", "4a", 0, 0.1996, 0.6609], ["S", "4a", 0, 0.0499, 0.666], ["S", "4a", 0, 0.2961, 0.0211], ["S", "4a", 0, 0.3104, 0.3045], ["S", "4a", 0, 0.3458, 0.6758], ["S", "4a", 0, 0.4965, 0.4022]], "relaxed_in": "r²SCAN", "starting_structure": "a calculated one from the Alexandria database"}, "ground_state": {"method": "r²SCAN", "program": "dft", "energy_above_hull_meV_per_atom": 41, "magnetic_order": "none"}, "notes_on_the_results": {"notes": ["Without the coupling, the valence edge at Γ has three levels within 64 meV. With it, the second pair of levels there lies 37 meV lower than the first, and the third 110 meV lower. That fits one threefold level which the crystal field has split, with a split-off energy of 81 meV, though the levels' orbitals weren't examined.", "Without the coupling, the conduction edge isn't a threefold level that lies clear of the other bands, so it gets no split-off energy.", "Spins at the valence edge: the band's two branches lie 17 meV apart. The edge lies 0.055 Å⁻¹ from Γ, where time reversal makes them meet, and 3.9 meV higher than the band there. Near Γ they part by 2αk, with a linear coefficient α of 0.17 eV Å across [0 0 1] and next to nothing along it. The spins turn the opposite way to k as k goes round the point, in Dresselhaus's pattern. Their component along any one axis makes up at most 56% of their squared length, with each direction of k weighted by its splitting squared. Rashba's pattern makes up 0% of the spins' squared length, with the same weights.", "Spins at the conduction edge: the band's two branches lie within 1 meV of each other. Near the zone-boundary point k = (0, 1, 0) they part by 2αk, with a linear coefficient α of 0.06 eV Å along [1 0 0] and next to nothing across it. The spins keep mostly to one axis, along [0 1 0]. Their component along it makes up 100% of their squared length, with each direction of k weighted by its splitting squared. Rashba's pattern makes up 56% of the spins' squared length, with the same weights."]}, "run_times": {"this_property": ["r²SCAN+SOC single point with band energies (18 atoms, 24 k-points, with a search for the band edges over many further k-points): 1.7 min on 16 vCPUs (Intel Xeon)."]}}